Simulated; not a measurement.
{"formula": "CaCoP2O7", "space_group": "P-1", "property": "magnetic ordering temperature, exchange couplings and magnons", "method": {"name": "r²SCAN+U (U = 2.3 eV on Co) fit to collinear orders' energies, with a classical Monte Carlo", "program": "The DFT code and UppASD 6.0.2", "known_error": "On oxides and fluorides with a U it was mostly too low, and came within a quarter of the measured ordering temperature for 7 of 9 in our first test but only 1 of 11 in a second, where it gave 0.1 to 2 times the measured one, and it was far too high for a ferromagnetic iodide."}, "notes": ["The couplings are from the energies of collinear orders, with the relaxed crystal held. 16 runs were made, in cells of up to 44 atoms. The k-meshes have 24 to 48 points.", "The magnons are from linear spin-wave theory without anisotropy.", "The Curie–Weiss temperature is much rougher than an ordering temperature, and can have the wrong sign where couplings compete.", "A coupling's neighbours are the number of such pairs that an atom of its first site has, on average.", "With the same couplings, quantum spins S would have mean-field and Curie–Weiss temperatures (S + 1)/S times as large as these classical ones.", "With a U the couplings and magnons may still be too strong. Classical spins order too low, which can hide that in the temperature.", "The remaining notes are on the crystal's structure and ground state.", "In our tests on oxides, the gap in r²SCAN with a U missed measured ones by 0.5 eV on average, and was about as often too wide as too narrow.", "r²SCAN+U can choose the wrong magnetic order, or give one to a crystal that really has none."], "caution": "The crystal's structure or ground state is in some doubt; see the notes after the results.", "structure": {"cell": {"a": 6.564, "b": 6.544, "c": 6.463, "alpha": 96.83, "beta": 87.56, "gamma": 114.02}, "sites": [["Ca", "2i", 0.1915, 0.2367, 0.3695], ["Co", "2i", 0.225, 0.6, 0.8505], ["P", "2i", 0.2544, 0.7334, 0.3585], ["P", "2i", 0.3251, 0.1383, 0.873], ["O", "2i", 0.1326, 0.5526, 0.1777], ["O", "2i", 0.1383, 0.8821, 0.4383], ["O", "2i", 0.1508, 0.8992, 0.8786], ["O", "2i", 0.2565, 0.2929, 0.7643], ["O", "2i", 0.3026, 0.6132, 0.5267], ["O", "2i", 0.4328, 0.2485, 0.0856], ["O", "2i", 0.4821, 0.8991, 0.2699]], "relaxed_in": "r²SCAN+U (U = 2.3 eV on Co)", "starting_structure": "a calculated one from the Materials Project"}, "values": {"neel_temperature_K": 4.4, "mean_field_temperature_K": 6.6, "curie_weiss_temperature_K": -3.9, "model_keeps_the_order": true, "magnon_bandwidth_meV": 1.4, "fastest_magnon_speed_km_per_s": 0.63, "slowest_magnon_speed_km_per_s": 0.24, "mean_spins_with_what_they_induce_μB": {"Co": 3.0}, "chief_couplings": [{"pair": "Co–Co", "distance_Å": 3.34, "neighbours": 1, "spins": "parallel", "J_meV": 0.29}, {"pair": "Co–Co", "distance_Å": 4.85, "neighbours": 1, "spins": "parallel", "J_meV": 0.05}, {"pair": "Co–Co", "distance_Å": 5.19, "neighbours": 1, "spins": "opposed", "J_meV": -0.17}, {"pair": "Co–Co", "distance_Å": 5.25, "neighbours": 1, "spins": "opposed", "J_meV": -0.52}, {"pair": "Co–Co", "distance_Å": 6.46, "neighbours": 2, "spins": "opposed", "J_meV": -0.03}, {"pair": "Co–Co", "distance_Å": 6.54, "neighbours": 2, "spins": "opposed", "J_meV": -0.31}]}, "ground_state": {"method": "r²SCAN+U", "program": "dft", "energy_above_hull_meV_per_atom": 5, "magnetic_order": "antiferromagnetic"}, "notes_on_the_results": {"notes": ["They are fitted to E = −Σ J e·e over pairs of unit vectors, so a positive J favours parallel spins. There are 7 couplings, out to 6.5 Å, which take in those of longer bonds. Of the couplings, 1 is too small to tell from none, and taken as none. The fit misses the energies by 0.00 meV per spin, where those energies span 1.6 meV per spin.", "All of one atom's couplings add up to: Co +1.70 meV. In such a sum each counts as positive where it favours this order. In the model, parallel spins lie 1.4 meV per spin above this order, with the structure held.", "In the model this order is stable against every small turn, so no spiral, canting or other order lies lower.", "The remaining notes are on the crystal's structure and ground state.", "The crystal's relaxation moved far from the starting structure.", "The crystal lies 5 meV per atom above another structure of this formula, one built by analogy with a form of CaCuP₂O₇, in space group P2_1/c."]}, "run_times": {"this_property": ["r²SCAN+U single point, 16 runs (spin-polarised): from 16 s (22 atoms, 48 k-points) to 61 s (44 atoms, 24 k-points) on 16 vCPUs, summing to 9.7 min.", "UppASD, classical Heisenberg Monte Carlo temperature scan with the model's ground state and spin waves (4 spins and 16 couplings per cell, supercells of some thousands of spins): 32 s on 16 vCPUs (AMD EPYC).", "Together these used 2.7 vCPU-hours."]}}